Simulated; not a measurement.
{"formula": "Sr2Ag4Al3", "space_group": "Fmmm", "property": "Bader charges", "method": {"name": "r²SCAN, with Bader's analysis of the density", "program": "our DFT code", "known_error": "In our tests on over 100 crystals, our DFT code's and VASP's mean charges of an element differed by 0.01 e in the median, and by about 0.3 e at most, in perchlorates, where our DFT code's match a calculation with all the electrons."}, "notes": ["Sites are numbered by element in the order of the structure's list, and are given only where an element's atoms differ by 0.05 e or more.", "A Bader charge is not an oxidation state: in a salt it's usually smaller, and in an alloy it also counts how the atoms share the space.", "Our own script averages the atoms' charges, and gives any maximum of the density on a bond between two like atoms of a non-metal or metalloid to those atoms.", "Electrons between the atoms, as in an electride, count as an atom's unless the density has a maximum there."], "structure": {"cell": {"a": 5.523, "b": 9.929, "c": 14.149}, "sites": [["Sr", "8i", 0, 0, 0.3601], ["Ag", "16m", 0, 0.1797, 0.1628], ["Al", "4a", 0, 0, 0], ["Al", "8e", 0.25, 0.25, 0]], "relaxed_in": "r²SCAN", "starting_structure": "a calculated one from the Alexandria database"}, "values": {"mean_charges_e": {"Sr": 1.31, "Ag": -0.77, "Al": 0.15}, "charges_of_unlike_sites_e": {"Al1": -0.01, "Al2": 0.23}, "mean_basin_volumes_Å3": {"Sr": 18.8, "Ag": 25.2, "Al": 18.6}}, "ground_state": {"method": "r²SCAN", "program": "our DFT code", "energy_above_hull_meV_per_atom": 78, "magnetic_order": "none"}, "run_times": {"this_property": ["Our DFT code, r²SCAN single point with Bader charges (9 atoms, 480 k-points): 31 s on 4 vCPUs (AMD EPYC)."]}}